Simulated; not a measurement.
{"formula": "Pd3P2Se6S2", "space_group": "P-3m1", "property": "one free layer's structure and bands, and the energy to peel it off the crystal", "method": {"name": "r²SCAN+rVV10, with HSE06 for the gap that is marked so", "program": "dft", "known_error": "In our tests its exfoliation energies lay within the wide scatter of measurements for three crystals and 35% under the one measurement for a fourth, the gaps of 11 monolayers were on average a fifth narrower than tunnelling spectra give on a substrate (which itself narrows them), and the ionisation energies of three dichalcogenides were within 0.15 eV of the usual values on a substrate, so that with the narrow gaps their affinities came out 0.4 to 0.6 eV too large, while wide-gap BN's ionisation energy was 1.5 eV too small. Those tests were all without HSE06."}, "notes": ["The layer's values leave out spin–orbit coupling.", "The layer was relaxed with about 14 Å of vacuum between its images, keeping its symmetry, and wasn't tested for distortions or unstable vibrations. Its cell is converged to about 0.3% by its stress, with any steps made between relaxations in fixed cells.", "The space group and the ground state are the bulk crystal's, as are the sizes of the errors in the later notes, though their warnings about the method hold for the layer too.", "The remaining notes are on the crystal's structure and ground state.", "The gap in r²SCAN+rVV10 is typically 20 to 30% too narrow, by our tests."], "caution": "Some of these results are doubtful; see the notes after them.", "structure": {"free_layer": {"layer_group_in_its_standard_setting": "p-3m1", "cell": {"a": 7.125, "b": 7.125, "gamma": 120.0}, "columns": ["element", "x", "y", "height_Å"], "atoms": [["Pd", 0.0, 0.5, 0.0], ["Pd", 0.5, 0.0, 0.0], ["Pd", 0.5, 0.5, 0.0], ["P", 0.3333, 0.6667, -2.602], ["P", 0.6667, 0.3333, 2.602], ["Se", 0.1751, 0.3501, -1.419], ["Se", 0.1751, 0.8249, -1.419], ["Se", 0.6499, 0.8249, -1.419], ["Se", 0.3501, 0.1751, 1.419], ["Se", 0.8249, 0.1751, 1.419], ["Se", 0.8249, 0.6499, 1.419], ["S", 0.3333, 0.6667, -4.5], ["S", 0.6667, 0.3333, 4.5]], "relaxed_in": "r²SCAN+rVV10"}, "bulk_crystal": {"cell": {"a": 7.149, "c": 7.353}, "sites": [["Pd", "3e", 0.5, 0, 0], ["P", "2d", "1/3", "2/3", 0.35], ["Se", "6i", 0.175, 0.825, 0.1923], ["S", "2d", "1/3", "2/3", 0.6109]], "relaxed_in": "r²SCAN+rVV10", "starting_structure": "a calculated one, made by putting other elements into a structure from the Materials Project or the Crystallography Open Database and relaxing it with the learned potential PET-OMat"}}, "values": {"exfoliation_energy_meV_per_Å2": 24.6, "exfoliation_energy_meV_per_atom": 84, "layer_band_gap_eV": 1.6, "layer_gap_is_direct": false, "layer_least_direct_gap_eV": 1.79, "layer_valence_top_at": "M", "layer_conduction_bottom_at": "Γ", "layer_band_gap_hse06_eV": 2.24, "layer_ionisation_energy_eV": 6.37, "layer_electron_affinity_eV": 4.77, "layer_magnetic_order": "none", "layer_thickness_between_outermost_nuclei_Å": 9.0, "layer_strain_when_freed_percent": -0.3, "layer_spacing_in_the_crystal_Å": 7.35, "shortest_contact_between_layers_Å": 3.53}, "ground_state": {"method": "r²SCAN+rVV10", "program": "dft", "energy_above_hull_meV_per_atom": 13, "magnetic_order": "none"}, "notes_on_the_results": {"notes": ["Where the edges lie is less sure than the gap, since other valleys may come close.", "In HSE06, by the DFT code, at the same positions and without spin–orbit coupling, the layer's gap is 2.24 eV, indirect by 0.26 eV. The crystal's gap in HSE06 is 2.13 eV.", "The shortest contact between the crystal's layers is Pd–S, which may be partly a chemical bond, unlike those in the van der Waals crystals of our tests."]}, "run_times": {"this_property": ["r²SCAN+rVV10 single point, 3 runs (13 atoms): from 15 s (4×4×4 k-mesh) to 26 s (16 k-points, cell with vacuum) on 4 vCPUs (AMD EPYC), summing to 58 s.", "r²SCAN+rVV10 single point (13 atoms, 4×4×4 k-mesh): 10 s on 16 vCPUs (AMD EPYC).", "r²SCAN+rVV10 relaxation in a fixed cell, 3 runs (13 atoms, 16 k-points, cell with vacuum, 5 steps): 14 to 21 s each on 16 vCPUs (AMD EPYC), summing to 51 s.", "r²SCAN+rVV10 single point with band energies, 2 runs (13 atoms, 16 k-points, cell with vacuum): 12 s (bands at 14 k-points) and 14 s (bands at 15 k-points) on 16 vCPUs (AMD EPYC).", "HSE06 single point with band energies (13 atoms, 16 k-points, bands at 3 k-points, cell with vacuum): 48 s on 32 vCPUs (AMD EPYC).", "HSE06 single point with band energies (13 atoms, 4×4×4 k-mesh, bands at 3 k-points): 51 s on 16 vCPUs (AMD EPYC).", "Together these used 66 vCPU-minutes."]}}